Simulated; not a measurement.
{"material": "amorphous In₂O₃", "defect": "interstitial B", "method": "These results are calculated by density functional theory, in the hybrid HSE06 unless a key names another functional. The film is modelled by 6 periodic cells, with no surface, which were chosen from 8 for a low energy and a wide gap. First the learned potential PET-MAD-S 1.6 quenched them from the melt at about 60 K/ps, with springs to keep hot anions from pairing. r²SCAN then aged each by keeping whichever of over 100 local disturbances lowered it, and r²SCAN+rVV10 relaxed it to zero stress. Plain r²SCAN then relaxed its atoms once more. Each site is a random hollow of a cell. The film only relaxes about the defect, and isn't melted or annealed with it, so an impurity that was there during growth may be bonded otherwise. The search can move the defect by a bond or more, and to another place at each charge. Our plane-wave PAW DFT code relaxed each charge at fixed volume and spin, first in r²SCAN (500 eV) from distorted starts and from the neighbouring charges' structures, and then in HSE06 (450 eV) from the best of those, at the k-point (¼, ¼, ¼), with Γ too for the band edges. Spin–orbit coupling and zero-point motion are left out. Charged cells have Kumagai and Oba's correction, and vertical levels that of Gake et al., both in our own code, with the film's dielectric constants from perturbation theory in r²SCAN, at Γ in one to three of its cells.", "known_error": "In our tests, mostly on vacancies, H and main-group guests in oxides and nitrides, a site's thermodynamic level in HSE06 moved by 0.05 eV in VASP at the same structures (root mean square), by 0.2 in a cell four times as large, and by 0.2 with 60% more starts, which moved a mean of six sites by 0.1. Most hardly moved, and a few by 1 eV or more. Those starts moved HSE06's vertical levels by 0.4 eV, and formation energies in both HSE06 and r²SCAN by 0.2, apart from two sites in Si₃N₄. Where we compared them, HSE06's gaps of such cells lay from about 1.5 eV under measured ones (SiO₂ and AlN) to about 1 over (Nb₂O₅), so whether a level near an edge is in a real film's gap isn't settled.", "check_against_measurements": "In HSE06, eleven vertical levels in amorphous oxides were 0.9 eV from measured absorption, photoemission and detrapping energies (root mean square), which misses our bar of 0.6, though an absorption also has the attraction that these leave out. The error in a change was 1.2 eV, against 2.1 for predicting none. HSE06's thermodynamic levels in two silicate glasses failed against redox potentials in melts: under 80% of pairs were in order, and changes were worse than predicting none. A melt compensates each charge and these cells don't, and the errors follow the defect's charge, by about 1 eV for each unit.", "definitions": "A level is the Fermi level at which two relaxed charges are equal in energy, whatever barrier lies between them. A vertical level keeps the atoms of its first charge, and has no attraction between electron and hole. Each method's edges are its own highest filled and lowest empty levels of the same cell with nothing added. They can be tail states, and they and the film's own traps can lie on the miscoordinated atoms that a fast quench leaves. U is the level at which a charge gains an electron less that at which it loses one. It is given only at sites where every carrier is on or beside the defect, and the spin on the B changes in both steps with no bond between anions made or broken, so its mean needn't be the difference of the mean levels. A carrier counts as spread if under about half of it lies in a sphere of 15 atoms' volume. So small a cell can't hold a shallow, hydrogen-like state. A state with no unpaired electron is spin-restricted. Each method has its own state of each charge, which is the lowest that it found, except that one with a spread carrier has to be 0.7 eV lower to count, and one with a carrier trapped elsewhere 0.5 eV. Charges that weren't tried can be lower, as the film itself can trap further carriers. A bond is any contact within 0.45 Å of the covalent radii's sum that no third atom bridges at over 80°. Formation energies have the Fermi level at the method's own valence edge, and exchange atoms with α-rhombohedral B. They leave out what the glass itself gained, where undoing the defect shows a gain. If the B held all the change, its formal valence would be the charge. An atom's spin or share is that in its Voronoi cell.", "charges_tried": ["+3", "+2", "+1"], "site": "3 of 6", "place_angstrom": [0.96, 8.37, 9.75], "the_host_cells_atoms_by_number_of_bonds_in_r2scan": {"In": {"5": 12, "6": 27, "7": 3}, "O": {"3": 9, "4": 54}}, "structure_before_relaxing_made_from_the_r2scan_host": {"lattice_angstrom": [[11.157, -0.24, 0.018], [-0.244, 11.034, -0.193], [0.017, -0.194, 11.084]], "positions_angstrom": {"In1": [0.47, 8.95, 3.51], "In2": [3.55, 8.64, 10.26], "In3": [1.09, 5.48, 7.4], "In4": [9.21, 4.5, 9.95], "In5": [7.95, 6.46, 6.85], "In6": [1.01, 10.67, 9.83], "In7": [0.74, 6.39, 1.38], "In8": [0.86, 4.03, 4.41], "In9": [8.56, 1.21, 9.35], "In10": [11.67, 1.39, 7.48], "In11": [6.11, 6.5, 10.21], "In12": [6.25, 3.25, 8.93], "In13": [3.61, 3.58, 2.26], "In14": [5.99, 6.28, 3.59], "In15": [4.14, 3.35, 5.49], "In16": [9.55, 10.64, 0.84], "In17": [5.46, 0.88, 3.47], "In18": [9.49, 3.65, 6.98], "In19": [9.84, 6.18, 4.03], "In20": [6.58, 3.97, 1.04], "In21": [2.51, 0.36, 5.22], "In22": [7.52, 0.49, 6.23], "In23": [6.46, 9.7, 0.56], "In24": [8.75, 7.3, 1.02], "In25": [5.17, 8.95, 5.55], "In26": [7.95, 8.87, 3.91], "In27": [1.12, 2.9, 10.88], "In28": [4.37, 0.89, 0.36], "In29": [7.74, 9.24, 8.67], "In30": [1.61, 0.7, 2.09], "In31": [5.0, 0.0, 8.32], "In32": [10.63, 7.41, 9.22], "In33": [3.22, 5.49, 10.63], "In34": [4.6, 6.03, 7.37], "In35": [2.7, 6.57, 4.72], "In36": [7.37, 3.56, 4.64], "In37": [2.17, 9.01, 7.15], "In38": [3.51, 8.71, 2.14], "In39": [9.76, 3.06, 2.04], "In40": [10.11, 0.87, 4.12], "In41": [3.2, 2.87, 8.47], "In42": [10.21, 9.56, 6.38], "O43": [4.48, 7.74, 3.77], "O44": [10.48, 7.41, 2.28], "O45": [2.34, 7.29, 11.41], "O46": [11.59, 2.15, 3.17], "O47": [0.45, 10.48, 7.79], "O48": [2.77, 2.06, 6.6], "O49": [2.87, 4.49, 3.97], "O50": [7.67, 5.64, 0.16], "O51": [9.03, -0.25, 7.83], "O52": [0.63, 6.06, 5.23], "O53": [3.76, 10.48, 6.22], "O54": [8.0, 10.67, 10.46], "O55": [8.98, 1.17, 2.35], "O56": [1.64, 1.67, 9.26], "O57": [5.71, 4.85, 5.12], "O58": [0.26, 1.12, 0.41], "O59": [8.79, 10.46, 4.99], "O60": [6.82, 1.4, 8.03], "O61": [1.27, 7.44, 8.21], "O62": [9.19, 7.98, 7.71], "O63": [7.86, 4.43, 8.14], "O64": [9.8, 8.12, 4.79], "O65": [3.57, 1.82, 3.9], "O66": [5.04, 8.04, 0.63], "O67": [2.92, 9.96, 8.8], "O68": [5.2, 10.19, 10.09], "O69": [8.83, 2.22, 5.49], "O70": [5.4, 2.26, 1.7], "O71": [1.91, 7.46, 2.98], "O72": [3.68, 7.68, 6.34], "O73": [5.12, 5.07, 2.12], "O74": [2.73, 2.16, 1.0], "O75": [2.94, 5.16, 6.44], "O76": [2.05, 4.72, 1.01], "O77": [7.92, 3.87, 2.69], "O78": [4.59, 1.72, 9.54], "O79": [6.85, 7.59, 5.31], "O80": [4.83, 3.87, 7.57], "O81": [2.47, 10.46, 0.33], "O82": [7.9, 6.83, 2.96], "O83": [4.1, 6.83, 9.28], "O84": [-0.35, 10.62, 2.59], "O85": [10.3, 5.34, 8.24], "O86": [6.23, 9.78, 7.26], "O87": [6.24, 10.34, 4.36], "O88": [10.07, 2.36, 8.57], "O89": [10.81, 4.73, 2.88], "O90": [7.68, 2.82, 10.48], "O91": [2.0, 4.4, 9.26], "O92": [10.4, 3.61, 0.18], "O93": [8.73, 5.08, 5.48], "O94": [10.6, 9.11, 10.46], "O95": [0.36, 3.59, 6.43], "O96": [6.38, 6.82, 8.09], "O97": [7.57, 8.02, 10.38], "O98": [6.04, 2.02, 5.14], "O99": [8.12, 9.28, 1.8], "O100": [5.14, -0.52, 1.96], "O101": [1.11, 9.32, 5.44], "O102": [5.18, 4.52, 10.42], "O103": [0.42, 0.77, 5.58], "O104": [10.32, 6.18, 10.9], "O105": [2.32, 10.29, 3.16], "B106": [0.96, 8.37, 9.75]}}, "gap_in_hse06_ev": 2.2, "gap_in_r2scan_ev": 1.2, "levels": [{"charges": "+3/+2", "above_valence_edge_in_hse06_ev": null, "below_conduction_edge_in_hse06_ev": null, "notes_on_hse06": ["Here there is no value, as a carrier is spread over the cell at charge +2."]}, {"charges": "+2/+1", "above_valence_edge_in_hse06_ev": null, "below_conduction_edge_in_hse06_ev": null, "notes_on_hse06": ["Here there is no value, as a carrier is spread over the cell at charge +2 and +1."]}], "states_in_hse06": [{"charge": "+3", "unpaired_electrons": 0, "lowest_of_the_charges_tried_at_fermi_levels": "throughout the gap", "formation_energy_in_r2scan_ev": -7.94, "correction_included_in_hse06_ev": 1.08, "bonds_of_the_added_B": "O at 1.43, O at 1.47, O at 1.50, O at 1.51 Å", "other_minima": [{"uncorrected_energy_over_this_in_hse06_ev": 0.23, "unpaired_electrons": 0}], "unpaired_electrons_tried_in_either_method": [0], "starts": {"HSE06": 2, "r²SCAN": 11}, "largest_force_ev_per_angstrom": 0.017, "relaxed_positions_of_atoms_that_moved_over_0.15_angstrom": {"In1": [0.56, 8.97, 3.37], "In2": [3.17, 8.43, 10.45], "In3": [1.04, 5.21, 7.41], "In5": [7.54, 6.3, 6.72], "In7": [0.99, 6.17, 1.62], "In8": [1.01, 3.92, 4.54], "In9": [8.37, 1.17, 9.41], "In10": [11.04, 1.17, 7.51], "In15": [4.25, 3.75, 5.46], "In21": [2.6, 0.5, 5.18], "In27": [0.99, 2.75, 10.65], "In30": [1.73, 0.8, 2.11], "In32": [10.67, 7.33, 8.68], "In33": [3.29, 4.99, 10.37], "In34": [4.37, 6.15, 7.5], "In35": [2.43, 6.83, 4.89], "In38": [3.7, 8.94, 2.34], "In41": [3.01, 2.54, 8.12], "In42": [10.29, 9.29, 6.2], "O43": [4.57, 7.87, 3.85], "O44": [10.72, 7.61, 1.7], "O45": [1.39, 7.47, 11.17], "O47": [0.21, 9.6, 8.05], "O48": [2.81, 2.34, 6.11], "O51": [9.24, -0.12, 7.8], "O52": [0.5, 5.85, 5.28], "O53": [3.65, 10.54, 6.35], "O54": [8.19, 10.52, 10.36], "O56": [1.39, 1.37, 8.92], "O57": [5.95, 5.11, 5.32], "O61": [1.44, 7.13, 8.11], "O62": [9.01, 7.88, 7.46], "O64": [9.92, 8.09, 4.41], "O65": [3.33, 1.64, 3.42], "O66": [4.75, 8.12, 0.65], "O67": [2.9, 9.8, 8.93], "O68": [5.34, 10.47, 10.11], "O73": [5.28, 4.98, 2.27], "O74": [2.67, 2.24, 0.75], "O75": [2.87, 5.29, 6.35], "O76": [2.29, 4.77, 0.97], "O78": [4.42, 1.7, 9.36], "O79": [6.9, 7.74, 5.23], "O80": [4.61, 3.97, 7.67], "O83": [3.92, 6.7, 9.49], "O84": [-0.23, 10.72, 2.61], "O87": [6.19, 10.59, 4.48], "O88": [9.86, 2.46, 8.73], "O91": [1.92, 4.04, 9.14], "O92": [10.54, 3.87, 0.23], "O94": [10.9, 9.06, 10.96], "O95": [0.23, 3.36, 6.48], "O96": [6.19, 6.87, 8.13], "O97": [7.37, 8.03, 10.39], "O98": [5.76, 2.39, 4.85], "O101": [1.15, 8.7, 5.43], "O103": [0.48, 0.41, 5.75], "O104": [10.22, 6.82, 10.61], "O105": [2.32, 10.2, 3.31], "B106": [0.01, 7.95, 11.34]}}, {"charge": "+2", "unpaired_electrons": 1, "carriers": "some spread over the cell", "bonds_of_the_added_B": "O at 1.43, O at 1.47, O at 1.50, O at 1.51 Å", "atoms_with_most_spin": [{"atom": "In29", "spin": 0.02, "from_the_added_atom_angstrom": 4.6, "bonds": "O at 2.10, O at 2.12, O at 2.14, O at 2.25, O at 2.35 Å"}], "other_minima": [{"uncorrected_energy_over_this_in_hse06_ev": 0.24, "unpaired_electrons": 1}], "unpaired_electrons_tried_in_either_method": [1], "starts": {"HSE06": 3, "r²SCAN": 19}, "largest_force_ev_per_angstrom": 0.009, "relaxed_positions_of_atoms_that_moved_over_0.15_angstrom": {"In1": [0.56, 8.97, 3.36], "In2": [3.17, 8.43, 10.45], "In3": [1.04, 5.21, 7.4], "In5": [7.54, 6.3, 6.72], "In7": [0.98, 6.17, 1.61], "In8": [1.01, 3.92, 4.54], "In9": [8.37, 1.17, 9.41], "In10": [11.04, 1.16, 7.5], "In15": [4.25, 3.76, 5.46], "In21": [2.6, 0.5, 5.17], "In27": [0.98, 2.75, 10.64], "In30": [1.73, 0.8, 2.11], "In32": [10.67, 7.33, 8.67], "In33": [3.3, 4.98, 10.37], "In34": [4.37, 6.15, 7.5], "In35": [2.44, 6.82, 4.88], "In38": [3.7, 8.93, 2.34], "In41": [3.01, 2.54, 8.11], "In42": [10.29, 9.29, 6.19], "O43": [4.56, 7.86, 3.85], "O44": [10.72, 7.61, 1.69], "O45": [1.39, 7.47, 11.16], "O47": [0.21, 9.61, 8.05], "O48": [2.81, 2.34, 6.11], "O51": [9.24, -0.12, 7.8], "O52": [0.51, 5.85, 5.28], "O53": [3.65, 10.54, 6.34], "O54": [8.18, 10.53, 10.37], "O56": [1.39, 1.36, 8.92], "O57": [5.95, 5.11, 5.32], "O61": [1.44, 7.13, 8.1], "O62": [9.01, 7.88, 7.45], "O64": [9.92, 8.09, 4.4], "O65": [3.33, 1.65, 3.42], "O66": [4.76, 8.11, 0.64], "O67": [2.9, 9.8, 8.92], "O68": [5.34, 10.47, 10.1], "O73": [5.27, 4.98, 2.27], "O74": [2.67, 2.24, 0.74], "O75": [2.88, 5.29, 6.34], "O76": [2.29, 4.77, 0.97], "O78": [4.42, 1.71, 9.36], "O79": [6.9, 7.74, 5.23], "O80": [4.61, 3.97, 7.67], "O83": [3.91, 6.7, 9.49], "O87": [6.19, 10.58, 4.47], "O88": [9.86, 2.46, 8.73], "O91": [1.92, 4.04, 9.13], "O92": [10.55, 3.89, 0.23], "O94": [10.9, 9.06, 10.96], "O95": [0.22, 3.36, 6.47], "O96": [6.19, 6.87, 8.14], "O97": [7.38, 8.03, 10.39], "O98": [5.77, 2.39, 4.86], "O101": [1.15, 8.7, 5.42], "O103": [0.48, 0.41, 5.74], "O104": [10.21, 6.82, 10.6], "O105": [2.32, 10.21, 3.3], "B106": [0.0, 7.95, 11.33]}}, {"charge": "+1", "unpaired_electrons": 0, "carriers": "some spread over the cell", "bonds_of_the_added_B": "O at 1.43, O at 1.47, O at 1.50, O at 1.51 Å", "other_minima": [{"uncorrected_energy_over_this_in_hse06_ev": 0.24, "unpaired_electrons": 0}], "unpaired_electrons_tried_in_either_method": [0, 2], "starts": {"HSE06": 2, "r²SCAN": 29}, "largest_force_ev_per_angstrom": 0.017, "relaxed_positions_of_atoms_that_moved_over_0.15_angstrom": {"In1": [0.56, 8.96, 3.35], "In2": [3.16, 8.42, 10.44], "In3": [1.05, 5.21, 7.39], "In5": [7.54, 6.31, 6.72], "In7": [0.97, 6.16, 1.6], "In8": [1.01, 3.91, 4.53], "In9": [8.37, 1.17, 9.41], "In10": [11.04, 1.16, 7.5], "In15": [4.25, 3.76, 5.45], "In21": [2.6, 0.5, 5.16], "In27": [0.98, 2.74, 10.63], "In30": [1.73, 0.8, 2.1], "In32": [10.66, 7.33, 8.66], "In33": [3.3, 4.96, 10.36], "In34": [4.37, 6.15, 7.5], "In35": [2.45, 6.82, 4.86], "In38": [3.7, 8.92, 2.33], "In41": [3.01, 2.54, 8.1], "In42": [10.3, 9.28, 6.18], "O44": [10.71, 7.61, 1.68], "O45": [1.38, 7.46, 11.15], "O47": [0.21, 9.61, 8.04], "O48": [2.8, 2.35, 6.09], "O51": [9.23, -0.11, 7.8], "O52": [0.51, 5.85, 5.28], "O53": [3.65, 10.54, 6.33], "O54": [8.18, 10.53, 10.38], "O56": [1.4, 1.36, 8.91], "O57": [5.95, 5.11, 5.32], "O61": [1.43, 7.13, 8.1], "O62": [9.01, 7.88, 7.43], "O64": [9.92, 8.09, 4.39], "O65": [3.34, 1.65, 3.41], "O66": [4.77, 8.11, 0.63], "O67": [2.91, 9.8, 8.92], "O68": [5.35, 10.48, 10.1], "O73": [5.27, 4.98, 2.26], "O74": [2.66, 2.24, 0.74], "O75": [2.88, 5.29, 6.34], "O76": [2.3, 4.77, 0.97], "O78": [4.42, 1.71, 9.35], "O79": [6.89, 7.74, 5.23], "O80": [4.61, 3.97, 7.66], "O83": [3.9, 6.69, 9.49], "O87": [6.19, 10.57, 4.46], "O88": [9.87, 2.46, 8.74], "O91": [1.91, 4.05, 9.13], "O92": [10.56, 3.9, 0.23], "O94": [10.9, 9.05, 10.95], "O95": [0.22, 3.35, 6.47], "O96": [6.19, 6.87, 8.14], "O97": [7.39, 8.03, 10.39], "O98": [5.77, 2.38, 4.86], "O101": [1.16, 8.69, 5.42], "O103": [0.48, 0.41, 5.73], "O104": [10.2, 6.82, 10.59], "O105": [2.32, 10.2, 3.29], "B106": [0.0, 7.95, 11.33]}}]}